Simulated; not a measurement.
{"formula": "RhInSn3", "space_group": "C2/m", "property": "electric field gradients and quadrupole couplings", "method": {"name": "r²SCAN", "program": "dft", "known_error": "In our tests on 74 crystals, 83 quadrupole couplings of various elements lay typically 10% from the measured ones, and within 25% four times in five, though small ones can be far off."}, "notes": ["The gradients are for atoms at rest. Vzz is the tensor's principal value of largest size. A coupling is the size of eQVzz/h, for the isotope's tabulated quadrupole moment Q (Stone, IAEA, INDC(NDS)-0833, 2021). A site's number counts its element's sites in the structure's order.", "Spin–orbit coupling is left out, which can move the gradients at and beside In and Sn. In our tests it moved some heavy elements' by next to nothing, and Bi's in Bi₂Se₃ by over half.", "The remaining notes are on the crystal's structure and ground state.", "r²SCAN puts grey tin, the reference for Sn, about 0.1 eV per atom too far below white tin, the metal (against the real difference in Mehl et al., arXiv:2010.07168). So a metal's formation energy can be about 0.1 eV too high for each Sn atom, as our fit to measured intermetallics also finds, with a wide scatter. That changes its energy above the hull only where elemental Sn is a competing phase."], "caution": "Some of these results are doubtful; see the notes after them.", "values": {"sites": {"Rh": {"Vzz_1e21_V_per_m2": 1.22, "asymmetry": 0.2}, "In": {"Vzz_1e21_V_per_m2": 14.9, "asymmetry": 0.43, "Vzz_axis": "along b", "isotope": "115In", "quadrupole_coupling_size_MHz": 278, "highest_NQR_line_MHz": 45.6}, "Sn1": {"Vzz_1e21_V_per_m2": 13.5, "asymmetry": 0.63}, "Sn2": {"Vzz_1e21_V_per_m2": 14.7, "asymmetry": 0.58}}}, "structure": {"cell": {"a": 10.602, "b": 8.454, "c": 6.581, "beta": 126.77}, "sites": [["Rh", "4i", 0.2424, 0, 0.3724], ["In", "4i", 0.4466, 0, 0.2321], ["Sn", "4i", 0.0658, 0, 0.84], ["Sn", "8j", 0.2276, 0.3071, 0.2577]], "relaxed_in": "r²SCAN", "starting_structure": "a calculated one from the Alexandria database"}, "ground_state": {"method": "r²SCAN", "program": "dft", "energy_above_hull_meV_per_atom": 125, "magnetic_order": "none"}, "notes_on_the_results": {"notes": ["By Löwdin's projections, In's p orbital along the axis of Vzz holds 0.54 electrons, and the two across it 0.67 each on average. These counts move charge from anions to cations, so they compare only between sites with like neighbours, and to about 0.03 electron. In our tests an imbalance of under 0.2 electron followed the gradient poorly.", "At Rh, Sn1 and Sn2, a coarser mesh of k-points may change the gradient by up to a quarter, or by 0.04 × 10²¹ V/m² where it is small."]}, "run_times": {"this_property": ["r²SCAN single point with electric field gradients, 2 runs (10 atoms): 13 s (768 k-points) and 42 s (1,600 k-points) on 16 vCPUs (AMD EPYC).", "r²SCAN single point (10 atoms, 360 k-points): 19 s on 16 vCPUs (Intel Xeon).", "Together these used 20 vCPU-minutes."]}}